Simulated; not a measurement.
{"material": "Pm-3m LaMg(100) on I4/mcm Co₂B(101)", "family": "joints between two conductors", "design": {"substrate": "Co2B", "film": "LaMg", "fit": 1}, "method": "One abrupt interface between two stoichiometric slabs in vacuum, at 0 K, with the film strained to the substrate. Indices are on the axes of each space group's standard setting. Each crystal was relaxed beforehand in r²SCAN+rVV10 in VASP. The learned potential PET-MAD ranked its faces and endings, and with D3 chose the arrangement, and but for magnetic metals and some other magnets set the film's thinning and inner displacements and each slab's far face, which DFT holds as they are. r²SCAN+rVV10 in our DFT code (PAW, 480 eV, dipole correction) relaxed up to 6 Å on each side of the interface, and the same atoms of each slab alone, for up to three pairs of endings. The values are those of the pair with the highest work of separation less the cost of its two cuts, which is the potential's less what the bare slabs gain in DFT.", "check_against_measurements": {"summary": "The works were compared with published values for 30 pairs. The 6 pairs of solid elements, whose values rest on estimated surface energies, were 0.27 J/m² off (root mean square), but the 24 of a metal on a carbide, nitride or boride, mostly measured as liquid drops and then raised by 28% (the median by which the solid metals' calculated surface energies exceed their liquids' measured surface tensions), were 1.3 J/m² too high on average, and their differences hardly beat predicting none (1.15 against 1.26 J/m²). The work functions of 41 faces, nearly all of elements, were 0.31 eV off, and 0.11 eV too low on average. Works between other compounds, and the distance, are unchecked. About a fifth of the library was added after this comparison: most of its magnets, ordered alloys and semimetals, every crystal of over 24 atoms, and those with Pr, Nd or a noble gas.", "properties": {"work of separation": {"bar": "missed, with an error in a change of 1.18 J/m², against a bar of 0.45 and 1.44 for predicting no change", "least_change_taken_as_resolved": "1.45 J/m²"}, "contact potential": {"bar": "missed, with an error in a change of 0.41 eV, against a bar of 0.30 and 0.82 for predicting no change", "least_change_taken_as_resolved": "0.45 eV"}}}, "warnings": ["Nothing tests how far the two crystals would react in time, or whether this interface could be grown. Other faces, endings or oxygen contents can give very different values."], "substrate": {"formula": "Co2B", "space_group": "I4/mcm", "lattice_lengths_A": [4.914, 4.914, 4.244], "face": "(101)", "cells_in_the_ending": 1, "outer_planes_before_relaxing": "CoB, Co at 0.5 Å, CoB at 1.7 Å, Co at 2.1 Å", "on_the_relaxed_bare_face": "each element's outermost atom lies at a depth of 0.0 Å for Co and 0.3 Å for B", "bare_work_function_eV": 4.51}, "film": {"formula": "LaMg", "space_group": "Pm-3m", "lattice_lengths_A": [3.963, 3.963, 3.963], "face": "(100)", "cells_in_the_ending": 1, "outer_planes_before_relaxing": "La, Mg at 2.0 Å", "on_the_relaxed_bare_face": "each element's outermost atom lies at a depth of 0.0 Å for La and 1.8 Å for Mg", "note": "The lattice lengths are the unstrained crystal's, and the bare levels the strained film's.", "bare_work_function_eV": 2.51}, "fit": "3 cells of LaMg(100) on 3 of Co₂B(101), with [010] along [1-1-1], in 47.9 Å² and 81 atoms; the film is strained by +4.5% and −2.9% in the plane and −1.3% along its normal", "values": {"work_of_separation_J_per_m2": 3.34, "shortest_distance_across_A": 2.6, "contact_potential_eV": -2.0}, "standard_errors": {}, "definitions": {"work_of_separation_J_per_m2": "The energy to part the interface into two relaxed slabs, with the film still strained.", "shortest_distance_across_A": "The shortest distance between an atom of the substrate and one of the film.", "contact_potential_eV": "The film's work function less the substrate's, on the bare faces that join."}, "search": ["the learned potential PET-MAD, with D3's dispersion, relaxed 32 placings of 2 pairs of endings, and has a work of separation of 3.54 J/m² for this one", "Co₂B ends, before relaxing and in one cell of its face, in CoB, Co at 0.5 Å, CoB at 1.7 Å, Co at 2.1 Å", "LaMg ends, before relaxing and in one cell of its face, in La, Mg at 2.0 Å", "the potential has no spin, and was given Ni in place of Co", "in the search, ferromagnetic Co₂B kept its bulk's structure throughout"], "other_endings": ["in the same DFT with LaMg ending in Mg, La at 2.0 Å, which ranks 0.31 J/m² behind: contact potential −1.00 eV and work of separation 3.02 J/m², with a bare work function of 3.51 eV for LaMg and Mg–B nearest across (its joined cell's furthest atom, of Mg, moved 0.80 Å; less sure, for a slab that may have changed form)"], "bonding": "shortest distance across 2.60 Å (La–Co, the film's atom first); contacts within 1.17 times their covalent radii and 0.7 Å of both atoms' shortest: La–Co 18.8 per nm² at 2.60–3.16 Å, La–B 10.4 per nm² at 2.78–3.31 Å", "structure": {"cell_A": [[4.071, 0.0, 0.0], [-0.754, 11.754, 0.0], [0.0, 0.0, 35.84]], "symbols": "Co B Co Co B Co Co B Co Co B Co Co B Co Co B Co Co B Co Co B Co Co B Co Co B Co Co B Co Co B Co Co B Co Co B Co Co B Co Co B Co Co B Co Co B Co Co B Co Co B Co Co B Co Mg La Mg La Mg La Mg La Mg La Mg La Mg La Mg La Mg La", "substrate_atoms": 63, "positions_from_the_learned_potential_A": [[2.08, 3.62, 6.94], [2.01, 1.52, 7.21], [-0.02, 2.02, 7.47], [2.94, 0.18, 8.55], [0.9, 0.68, 8.81], [1.94, 2.51, 9.07], [3.94, 1.94, 10.16], [0.9, 3.77, 10.42], [1.83, 0.35, 10.68], [1.83, 2.43, 11.76], [3.87, 2.93, 12.02], [3.8, 0.83, 12.28], [1.73, 0.27, 13.37], [2.76, 2.09, 13.63], [0.73, 2.59, 13.89], [3.69, 0.75, 14.97], [1.66, 1.26, 15.23], [2.7, 3.08, 15.5], [0.62, 2.51, 16.58], [0.55, 0.42, 16.84], [2.59, 0.92, 17.1], [3.19, 7.54, 6.94], [3.12, 5.44, 7.21], [1.08, 5.94, 7.47], [-0.02, 4.1, 8.55], [2.01, 4.6, 8.81], [3.05, 6.43, 9.07], [0.97, 5.86, 10.16], [2.01, 7.68, 10.42], [2.94, 4.27, 10.68], [2.94, 6.34, 11.76], [0.9, 6.85, 12.02], [0.84, 4.75, 12.28], [2.83, 4.19, 13.37], [-0.2, 6.01, 13.63], [1.83, 6.51, 13.89], [0.73, 4.67, 14.97], [2.76, 5.17, 15.23], [-0.27, 7.0, 15.5], [1.73, 6.43, 16.58], [1.66, 4.34, 16.84], [3.69, 4.84, 17.1], [0.22, 11.45, 6.94], [0.15, 9.36, 7.21], [2.19, 9.86, 7.47], [1.08, 8.02, 8.55], [3.12, 8.52, 8.81], [0.08, 10.34, 9.07], [2.08, 9.78, 10.16], [3.12, 11.6, 10.42], [-0.02, 8.19, 10.68], [-0.02, 10.26, 11.76], [2.01, 10.77, 12.02], [1.94, 8.67, 12.28], [-0.13, 8.11, 13.37], [0.9, 9.93, 13.63], [2.94, 10.43, 13.89], [1.83, 8.59, 14.97], [-0.2, 9.09, 15.23], [0.84, 10.91, 15.5], [2.83, 10.35, 16.58], [2.76, 8.25, 16.84], [0.73, 8.76, 17.1], [0.01, 8.56, 28.9], [1.92, 10.52, 26.94], [0.01, 8.56, 24.98], [1.93, 10.53, 23.07], [0.01, 8.59, 21.13], [1.68, 10.53, 18.9], [0.26, 4.64, 28.9], [2.17, 6.6, 26.94], [0.26, 4.64, 24.98], [2.18, 6.6, 23.06], [0.3, 4.59, 21.13], [2.29, 6.57, 19.05], [0.52, 0.72, 28.9], [2.42, 2.68, 26.94], [0.51, 0.72, 24.98], [2.41, 2.68, 23.09], [0.48, 0.75, 21.14], [2.51, 2.74, 18.89]], "relaxed_positions_A": [[2.08, 3.62, 6.94], [2.01, 1.52, 7.21], [-0.02, 2.02, 7.47], [2.94, 0.18, 8.55], [0.9, 0.68, 8.81], [1.94, 2.51, 9.07], [3.94, 1.94, 10.16], [0.9, 3.77, 10.42], [1.83, 0.35, 10.68], [1.83, 2.43, 11.76], [3.87, 2.93, 12.02], [3.8, 0.83, 12.28], [1.73, 0.26, 13.37], [2.77, 2.08, 13.65], [0.73, 2.6, 13.88], [3.74, 0.73, 14.93], [1.67, 1.26, 15.24], [2.7, 3.08, 15.52], [0.62, 2.51, 16.62], [0.6, 0.43, 16.87], [2.66, 0.93, 16.99], [3.19, 7.54, 6.94], [3.12, 5.44, 7.21], [1.08, 5.94, 7.47], [-0.02, 4.1, 8.55], [2.01, 4.6, 8.81], [3.05, 6.43, 9.07], [0.97, 5.86, 10.16], [2.01, 7.68, 10.42], [2.94, 4.27, 10.68], [2.94, 6.34, 11.76], [0.9, 6.85, 12.02], [0.84, 4.75, 12.28], [2.84, 4.18, 13.38], [-0.19, 6.01, 13.61], [1.84, 6.5, 13.87], [0.71, 4.66, 14.96], [2.75, 5.14, 15.34], [-0.32, 6.98, 15.5], [1.67, 6.49, 16.49], [1.7, 4.44, 16.8], [3.77, 4.83, 17.14], [0.22, 11.45, 6.94], [0.15, 9.36, 7.21], [2.19, 9.86, 7.47], [1.08, 8.02, 8.55], [3.12, 8.52, 8.81], [0.08, 10.34, 9.07], [2.08, 9.78, 10.16], [3.12, 11.6, 10.42], [-0.02, 8.19, 10.68], [-0.02, 10.26, 11.76], [2.01, 10.77, 12.02], [1.94, 8.67, 12.28], [-0.13, 8.1, 13.36], [0.91, 9.93, 13.63], [2.95, 10.42, 13.89], [1.83, 8.59, 14.94], [-0.21, 9.08, 15.24], [0.88, 10.91, 15.52], [2.89, 10.37, 16.57], [2.73, 8.33, 16.78], [0.67, 8.68, 17.06], [0.02, 8.58, 28.99], [1.92, 10.54, 27.03], [0.02, 8.58, 25.07], [1.93, 10.54, 23.1], [0.02, 8.6, 21.19], [1.51, 10.6, 18.87], [0.27, 4.66, 28.99], [2.17, 6.62, 27.03], [0.27, 4.66, 25.07], [2.19, 6.61, 23.07], [0.31, 4.62, 21.13], [2.4, 6.6, 18.98], [0.52, 0.74, 28.99], [2.43, 2.7, 27.03], [0.52, 0.74, 25.07], [2.41, 2.72, 23.11], [0.46, 0.78, 21.22], [2.49, 2.76, 18.87]], "largest_force_eV_per_A": 0.076}, "run_times": ["structure search with the learned potential PET-MAD and D3 (81 atoms): 129 s on 16 vCPUs (AMD EPYC).", "r²SCAN+rVV10 relaxation of a slab in our DFT code (81 atoms): 2,222 s on 16 vCPUs (AMD EPYC).", "r²SCAN+rVV10 single point of a slab in our DFT code, 3 runs (18 to 81 atoms): 79 to 4,828 s each on 16 vCPUs (AMD EPYC).", "r²SCAN+rVV10 relaxation of a slab in our DFT code, 2 runs (63 to 81 atoms): 350 to 1,454 s each on 16 vCPUs (AMD EPYC).", "r²SCAN+rVV10 single point of a slab in our DFT code, 2 runs (63 to 81 atoms): 179 to 1,042 s each on 16 vCPUs (AMD EPYC).", "r²SCAN+rVV10 relaxation of a slab in our DFT code, 2 runs (18 atoms): 26 to 70 s each on 16 vCPUs (AMD EPYC)."]}